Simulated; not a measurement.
{"formula": "VFe3Si4", "space_group": "R3", "property": "magnetocrystalline anisotropy and orbital moments", "method": {"name": "r²SCAN with spin–orbit coupling, in the projected form, by second variation, summed by tetrahedra, without the spins' canting", "program": "dft", "known_error": "On 20 ferromagnetic metals in our tests, given their measured structures and orders, it had the measured easy direction for 16 and the anisotropy constant within a factor of two for 10, but another order can reverse its sign. r²SCAN has no unique form for spins that can tilt. On 60 random magnets with small cells, in the DFT code but with smearing, older PAW data and coarser k-meshes, the spin–orbit part in its multicollinear form, which we trust less, differed from the projected form's by a median of 21%, and had the other sign for 6."}, "notes": ["The anisotropy is for 0 K, and includes the dipolar energy. We haven't tested the orbital moments against measurements.", "The remaining notes are on the crystal's structure and ground state.", "r²SCAN puts the magnetic metals Cr, Fe and Co too low in energy beside many of their compounds, so one that has been made can seem unstable, most of all where that element is among its competing phases.", "A non-collinear magnetic order, of which none was calculated, may be lower.", "r²SCAN can give a metal moments that are too large, or that the real one lacks, and can choose the wrong order."], "caution": "The crystal's structure or ground state is in some doubt; see the notes after the results.", "values": {"anisotropy_constant_MJ_per_m3": 0.12, "anisotropy_energy_meV_per_magnetic_atom": 0.023, "easy_axis": "[1 −0.71 −0.41]", "hard_axis": "[−0.39 −0.96 1]", "direction_is_clear_of_the_k_point_error": true, "orbital_moments_μB": {"spins along [1 −0.71 −0.41]": {"Fe": 0.035}, "spins along [1 0.92 0.40]": {"Fe": 0.034}}}, "structure": {"cell": {"a": 6.379, "c": 7.888}, "sites": [["V", "3a", 0, 0, 0], ["Fe", "9b", 0.018, 0.267, 0.4849], ["Si", "3a", 0, 0, 0.6985], ["Si", "9b", 0.1036, 0.6977, 0.9208]], "relaxed_in": "r²SCAN", "starting_structure": "a calculated one from the Alexandria database"}, "ground_state": {"method": "r²SCAN", "program": "dft", "energy_above_hull_meV_per_atom": 74, "magnetic_order": "antiferromagnetic"}, "notes_on_the_results": {"notes": ["In the calculated order, spins are opposed in all of the Fe–Fe pairs at 2.76 Å and in 2/3 at 2.86 Å. The real crystal's pattern can be another.", "Spin–orbit coupling is added to the collinear state by second variation. In r²SCAN the spin moments within atomic spheres are Fe ±1.43 μB.", "The easiest direction is [1 −0.71 −0.41]. Spins along [1 0.92 0.40] cost 0.0228 meV per magnetic atom more, and along [−0.39 −0.96 1], the hardest, 0.0731. The barrier between the first two is K = 0.118 MJ/m³, to within about 0.012 from the k-points and how they are summed. The order has less symmetry than the crystal, and this is for the domain whose spins are reversed by the shortest step along [1 2 −1] and kept by that along [211].", "In meV per magnetic atom, the energy along [1 0.92 0.40] less that along [1 −0.71 −0.41] is made of +0.0236 from spin–orbit coupling in second variation with smearing, +0.0015 from removing the smearing and −0.0023 from the dipolar fields between the atoms (without a sample's shape). Half the change in each element's spin–orbit energy is V +0.0061, Fe +0.0167, Si +0.0008. That splits what two elements cause together equally between them, and would add up to the first part if second order were exact.", "Orbital moments are means over a site's atoms, projected on orthogonalised (Löwdin) atomic orbitals, in second variation, and positive where parallel to the atom's spin.", "The dipolar part is summed over the spin density of the run without spin–orbit coupling. It leaves out each atom's field on itself, taking an atom to be all the points that lie nearest to it. With touching spheres as the atoms, it would be −0.0021 meV per magnetic atom, in place of −0.0023.", "In its projected form, r²SCAN sees the spin density only along the direction that is being tested, so a tilt of the spins away from that direction has no exchange field. Symmetry lets the spins cant when they lie along some of these directions. The projected form leaves out the energy of that canting, which can exceed the whole anisotropy, and reverse its sign.", "The finest k-mesh has 1,536 points. The directions' energies are summed on it by tetrahedra, which have no smearing but converge more slowly with the k-mesh. The density, the spin and orbital moments and the elements' shares have a Gaussian smearing of 0.1 eV. The PAW data and the cutoff, of 561 eV, are the defaults of the DFT code.", "The remaining notes are on the crystal's structure and ground state.", "In its magnetic order, a distortion strains the crystal by up to 0.6% and shifts atoms by up to 0.03 Å, which is averaged out in the structure that is given."]}, "run_times": {"this_property": ["r²SCAN single point (16 atoms, 192 k-points, spin-polarised): 24 s on 8 vCPUs (Intel Xeon).", "NumPy and SciPy, dipolar sum over the spin density: 3 s on 8 vCPUs (Intel Xeon).", "r²SCAN single point with force-theorem magnetic anisotropy, continued from the converged state (16 atoms, 192 k-points, 1,536-point k-mesh for the non-self-consistent bands, spin-polarised): 15 min on 8 vCPUs (Intel Xeon).", "Together these used 2.1 vCPU-hours."]}}